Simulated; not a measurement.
{"property": "capture of carriers at a defect's level", "host": "α-Al₂O₃", "formula": "Al2O3", "space_group": "R-3c", "defect": "Ga on a site of Al next to a vacancy of O", "symbol": "Ga_Al–v_O", "level": "(+1/0)", "series": ["Capture at the levels of Ga_Al–v_O in α-Al₂O₃", "Capture at the (+1/0) level of Ga_Al in α-Al₂O₃, alone and with a neighbouring defect", "Capture at the (+1/0) level of v_O in α-Al₂O₃, alone and with a neighbouring defect"], "method": "Every value is calculated by DFT, and not measured, in our plane-wave PAW DFT code. Each is under its method's name: the screened hybrid HSE06; DD-r²SCAN, which is r²SCAN with a share of 1/ε∞ = 0.322 of unscreened exact exchange; the middle-range hybrid HISS; or plain r²SCAN, whose gap is too narrow. The cell has 190 sites, on r²SCAN's lattice, with one mean-value k-point and smooth cutoffs centred on 510 eV (HSE06 and HISS) and 540 eV (DD-r²SCAN and r²SCAN). Each charge's start came from a search of many sites, shapes and spins in r²SCAN and HSE06, on an earlier build. HSE06 relaxed those starts. To find two states that a downhill path joins, one charge's structure is then given the other charge and relaxed. Each method relaxed both states at those spins, and followed each along the line through the minima, with closed shells kept unpolarised. Lower electronic states were searched for at both minima's structures, and not at the other points. The points take a looser SCF tolerance than the default, which moved a test's energy by under 0.2 meV. Where the carrier leaves its orbital on the defect, the difference of the two curves is extended as a straight line. Levels have Kumagai and Oba's correction (Phys. Rev. B 89, 195205), and count from that method's own band edges. The ions beyond the cell are added, as a second vibration that a point charge displaces, to the relaxation energies, Huang–Rhys factors, light, barriers and cross-sections. Cross-sections follow Alkauskas, Yan and Van de Walle (Phys. Rev. B 90, 075202), on each method's anharmonic curves. All take HSE06's electron–phonon coupling with the bands within 26 meV of the edge, uncorrected for the cell's charge, and a point charge's Sommerfeld factor at HSE06's harmonic mean mass. That analysis is by our own code. There is no spin–orbit coupling, dispersion term, vibrational entropy or narrowing of the gap by vibrations.", "lab_check": {"result": "This kind missed most of the marks that were set before it was compared with measurements. Only its levels passed. The figures are HSE06's, mostly for Si, Ge and GaN, and no gate oxide or silicon nitride was checked.", "levels": "Passed in HSE06 and DD-r²SCAN, and missed in the other two. 55 of 57 were found, and missed by 0.13 eV on average (10% of the gap), and by up to 0.67. DD-r²SCAN's missed by 0.13, HISS's by 0.18 and r²SCAN's by 0.28. Differences within a host missed by 0.14 eV, which is 90% of their mean size, though those over 0.2 eV had the right sign in 93% of pairs. The only three in oxides (Ga₂O₃ and ZnO) were all about 0.4 eV too shallow (34 to 71% of their depth). HSE06's gaps of GaN and AlN are 8% too narrow, and the other hybrids' 5 to 16% too wide. Oxides' gaps may be further off.", "relaxation_energies": "Missed. 20 were too large by 0.17 eV on average (53% of the measured mean), as an offset and not a factor, and the other hybrids' were larger still. In GaN about 0.07 eV of that comes from how the measured ones are defined. Changes within a host were good to 28%, and those over 0.1 eV had the right sign in 96% of pairs. Ten phonon energies were 37% too low, largely as they leave out the ions beyond the cell.", "light": "Missed. All 16 energies were too low, by 0.45 eV on average (17%; DD-r²SCAN's missed by 12% and HISS's by 11%) and by up to 1.3 in ZnO, though changes over 0.2 eV within a host all had the right sign. Ten widths in GaN were within 11% on average, but their order was unreliable.", "cross_sections": "Missed badly. 30 of 44 got a value. The 16 that release under three times their relaxation energy were off by a median factor of 10, and by up to 10⁵. The other 14 were off by a median factor of about 6,000, and by up to 10¹⁰ or more, nearly all too low, as were all 7 at attractive centres.", "barriers": "Missed. The cross-sections' own had a value for only 11, which missed by 0.02 eV on average, or as much as their size. Of the 16 classical barriers on the curves, 8 were under 0.1 eV, and the rest were 0.12 to 2.3 eV. So a high barrier or a small cross-section here doesn't show that the real capture is slow."}, "known_error": "A random sample, of 69 levels of 25 defects, was repeated in HSE06 in a cell about twice as large, at one k-point. In gaps over 2 eV the levels moved by 0.3% of the gap on average, the relaxation energies by 1.5% of their mean and the barriers by 5% of theirs. In narrower gaps those were 1.3%, 7% and 27%, the last mostly in a few cases. Cross-sections typically moved under twofold, but at worst by over 10⁵ (in Ge). By the later, fuller set of those repeats, about one in nine distances between the minima, and one in seven Huang–Rhys factors, moved by 10% or more. Searching 26 crossings in all coordinates changed their barriers by about 20% of their mean, and lowered 5 by over 0.1 eV. In a small cell, VASP's HSE06 repeated 172 sums of the two relaxation energies to 0.3% of their mean in the wider gaps, and to 0.5% in the narrower. In one more it ended in another electronic state, and was 55% higher. A barrier that rests on an extended curve is rough. Searching 61 defects again, with three times the random moves, found a lower state at 7 of their 183 stable charges (4%).", "definitions": "Q is the mass-weighted distance along the straight line from the higher charge's minimum (x = 0) to the lower's (x = 1). A charge's relaxation energy is its energy at the other's structure above its own minimum. Its phonon energy is from the cell's curvature along Q about that minimum, and its Huang–Rhys factor counts the phonons in its relaxation. A barrier on the curves is the least classical energy at which the two states meet, with the carrier at its band's edge. Tunnelling or a crossing off the line can make a real activation energy far lower, and a repulsive centre's field adds to it. Marcus's is (released − λ)²/4λ, for the mean relaxation energy λ, where the two are within twofold. A capture is inverted if it releases more than the final charge's relaxation energy. Light's energies are vertical ones, between the level and that band's edge. They're given where they lie in the gap and both charges keep the carrier on the defect, and don't show that it glows. A width is at half height, for a Gaussian. It takes one vibration along the line for all those in the cell, and so is narrower than they would give wherever soft and stiff ones both take part. A cross-section is for direct capture by many phonons alone, into one final structure, and is the coefficient over √(3kT/m), with the density-of-states mass. It leaves out capture through excited or hydrogen-like states, other vibrations, Auger capture and light, so a real one can be far larger. The carrier is taken to be in its band, though many oxides trap holes by themselves. A host's atom between the sites, with an empty site beside it, has sometimes just swung aside by about 1 Å, with its bonds whole. A small v is a vacancy.", "notes_with_values_in_HSE06_unless_they_name_another_method": ["Some of these results are doubtful; see the notes after them."], "band_gap_eV": {"HSE06": 8.11, "DD-r²SCAN": 10.15, "HISS": 9.45, "r²SCAN": 7.15}, "level_above_valence_band_eV": {"HSE06": 3.21, "DD-r²SCAN": 4.41, "HISS": 3.91, "r²SCAN": 2.43}, "distance_between_the_minima_u½Å": {"HSE06": 4.1, "DD-r²SCAN": 4.15, "HISS": 4.21, "r²SCAN": 4.06}, "longest_move_of_an_atom_Å": {"HSE06": 0.47, "DD-r²SCAN": 0.47, "HISS": 0.48, "r²SCAN": 0.46}, "part_of_each_relaxation_energy_from_ions_beyond_the_cell_eV": 0.39, "states": [{"charge": 1, "net_spin_μB": 1, "structure_in_HSE06": "One Ga lies on a 6-fold site of Al, with 5 O at 1.90 to 2.06 Å. A 4-fold site of O is empty, 1.80 Å from the Ga.", "relaxation_energy_eV": {"HSE06": 1.78, "DD-r²SCAN": 1.92, "HISS": 1.95, "r²SCAN": 1.7}, "phonon_energy_meV": {"HSE06": 29, "DD-r²SCAN": 30, "HISS": 30, "r²SCAN": 29}, "Huang_Rhys_factor": {"HSE06": 51.0, "DD-r²SCAN": 54.0, "HISS": 55.0, "r²SCAN": 49.0}}, {"charge": 0, "net_spin_μB": 0, "structure_in_HSE06": "One Ga lies 0.54 Å from a 6-fold site of Al, with 4 O at 1.95 to 2.22 Å. A 4-fold site of O is empty, 1.35 Å from the Ga.", "relaxation_energy_eV": {"HSE06": 1.84, "DD-r²SCAN": 1.92, "HISS": 1.97, "r²SCAN": 1.8}, "phonon_energy_meV": {"HSE06": 29, "DD-r²SCAN": 29, "HISS": 29, "r²SCAN": 29}, "Huang_Rhys_factor": {"HSE06": 54.0, "DD-r²SCAN": 56.0, "HISS": 57.0, "r²SCAN": 53.0}}], "electron_capture": {"reaction": "Ga_Al–v_O(+1) + e⁻ → Ga_Al–v_O(0)", "centre": "attractive", "energy_released_eV": {"HSE06": 4.9, "DD-r²SCAN": 5.74, "HISS": 5.53, "r²SCAN": 4.73}, "barrier_on_the_curves_eV": {"DD-r²SCAN": "over 2.5", "HISS": "over 2.5"}, "Marcus's_barrier_eV": {"HSE06": 1.32, "DD-r²SCAN": 1.9, "HISS": 1.63, "r²SCAN": 1.27}, "emitted_light_eV": {"HSE06": 3.06, "DD-r²SCAN": 3.82, "HISS": 3.56, "r²SCAN": 2.93}, "its_width_at_0_K_eV": {"HSE06": 0.65, "DD-r²SCAN": 0.66, "HISS": 0.66, "r²SCAN": 0.64}, "absorbed_light_that_frees_the_carrier_eV": {"HSE06": 6.69, "DD-r²SCAN": 7.66, "HISS": 7.48, "r²SCAN": 6.42}, "doubts_on_the_cross_section": "An attractive centre often captures much faster through its hydrogen-like states.", "direct_multiphonon_cross_section_at_300_K_cm²": {"HSE06": "under 1e-24", "DD-r²SCAN": "under 1e-24", "HISS": "under 1e-24", "r²SCAN": "under 1e-24"}, "in_HSE06": {"coupling_eV_per_u½Å": 0.049, "coupling_taken_at": "Ga_Al–v_O(0)", "Sommerfeld_factor_at_300_K": 10.0}}, "hole_capture": {"reaction": "Ga_Al–v_O(0) + h⁺ → Ga_Al–v_O(+1)", "centre": "neutral", "energy_released_eV": {"HSE06": 3.21, "DD-r²SCAN": 4.41, "HISS": 3.91, "r²SCAN": 2.43}, "Marcus's_barrier_eV": {"HSE06": 0.27, "DD-r²SCAN": 0.8, "HISS": 0.49, "r²SCAN": 0.07}, "emitted_light_eV": {"HSE06": 1.43, "DD-r²SCAN": 2.49, "HISS": 1.97, "r²SCAN": 0.73}, "its_width_at_0_K_eV": {"HSE06": 0.64, "DD-r²SCAN": 0.66, "HISS": 0.66}, "absorbed_light_that_frees_the_carrier_eV": {"HSE06": 5.05, "DD-r²SCAN": 6.33, "HISS": 5.88, "r²SCAN": 4.22}, "direct_multiphonon_cross_section_at_300_K_cm²": {"HSE06": 1.3e-19, "DD-r²SCAN": "under 1e-24", "HISS": 5.8e-22, "r²SCAN": 3.6e-17}, "in_HSE06": {"coupling_eV_per_u½Å": 0.0032, "coupling_taken_at": "Ga_Al–v_O(+1)", "Sommerfeld_factor_at_300_K": 1.0, "coefficient_at_300_K_cm³_per_s": 1e-12, "cross_section_cm²": {"150 K": 5e-20, "450 K": 3.5e-19}, "its_activation_energy_near_300_K_eV": 0.05}}, "agreement_between_methods": {"the_level_lies": {"in the gap's lower half": "HSE06, DD-r²SCAN, HISS and r²SCAN"}, "the_lower_barrier_on_the_curves_is": {"the hole's": "HSE06, DD-r²SCAN, HISS and r²SCAN"}, "the_electron's_capture_is": {"inverted": "HSE06, DD-r²SCAN, HISS and r²SCAN"}, "the_hole's_capture_is": {"inverted": "HSE06, DD-r²SCAN, HISS and r²SCAN"}, "range_of_λ_among_the_hybrids_as_percent_of_its_mean": 8}, "atoms_in_HSE06": {"orbital_that_takes_the_carrier": "By Löwdin's projections at x = 0.5 and one k-point, which can make like atoms differ, it has 34% on Ga1 (mostly p), 12% on Al1 (mostly p), 6% on Al2 (mostly p), 6% on Al3 (mostly p) and 5% on O4 (mostly p), and 1% on the half of the atoms that is furthest from the defect.", "bonds_and_near_distances_that_change_most_Å_from_+1_to_0": ["O5–Ga1 2.062 → 2.597", "Al1–Ga1 3.299 → 2.791", "Al2–Ga1 3.546 → 3.071", "Al3–Ga1 2.877 → 2.667", "O4–Ga1 2.051 → 2.222", "O3–Ga1 2.029 → 2.170", "Al4–O5 1.955 → 1.875", "O1–Ga1 1.900 → 1.978", "Al1–O6 1.848 → 1.917"], "shortest_distances_between_a_vacancy's_neighbours_Å": ["Al–Ga 2.88 → 2.67 (2.79 in the perfect crystal)", "Al–Al 2.82 → 2.76 (2.65 in the perfect crystal)", "Al–Al 2.99 → 2.88 (2.79 in the perfect crystal)", "Al–Ga 3.30 → 2.79 (3.22 in the perfect crystal)", "Al–Ga 3.55 → 3.07 (3.50 in the perfect crystal)", "Al–Al 3.79 → 3.67 (3.50 in the perfect crystal)"], "columns": "atom | place at x = 0, in Å from the defect's middle | move to x = 1, in Å | moments at x = 0 and 1, in μB | Bader charges likewise", "nearest_atoms": ["Ga1 | 0.45 -0.67 0.39 | -0.16 0.31 -0.31 | 0.28 0.00 | 1.48 0.76", "O1 | -0.29 -2.23 -0.40 | 0.01 0.04 0.00 | 0.03 0.00 | -1.60 -1.62", "O2 | 2.18 -0.58 -0.41 | -0.01 0.01 0.00 | 0.04 0.00 | -1.60 -1.62", "Al1 | 0.56 2.15 -1.32 | -0.05 -0.08 0.05 | 0.14 0.00 | 2.49 2.51", "O3 | 1.21 0.58 1.79 | 0.00 0.01 0.01 | 0.04 0.00 | -1.64 -1.67", "O4 | -1.03 -0.67 1.80 | -0.02 -0.01 0.02 | 0.05 0.00 | -1.66 -1.68", "O5 | 1.19 -1.98 1.80 | 0.03 -0.03 0.06 | 0.00 0.00 | -1.66 -1.70", "Al2 | -2.00 0.67 -1.79 | 0.04 -0.01 0.05 | 0.08 0.00 | 2.55 2.56", "Al3 | -2.01 0.66 1.03 | 0.03 -0.01 -0.01 | 0.09 0.00 | 2.56 2.56", "Al4 | 0.47 -0.70 3.10 | 0.01 -0.02 -0.10 | 0.00 0.00 | 2.59 2.59", "O6 | 1.20 3.34 -2.58 | 0.00 -0.03 0.02 | 0.00 0.00 | -1.73 -1.73"]}, "curves_in_HSE06": {"columns": "x | Q in u½Å | the cell's energy in eV above its own minimum, of Ga_Al–v_O(+1) | of Ga_Al–v_O(0). Brackets mark a point that the curve leaves out, as one charge's electrons are changing their state there or before it, and a dash one that wasn't obtained.", "points": ["-0.93 | -3.82 | 2.686 | 6.391", "-0.75 | -3.07 | 1.472 | 4.807", "-0.54 | -2.22 | 0.659 | 3.525", "-0.31 | -1.25 | 0.180 | 2.455", "0.00 | 0.00 | 0.000 | 1.450", "0.25 | 1.02 | 0.096 | 0.838", "0.50 | 2.05 | 0.366 | 0.386", "0.75 | 3.07 | 0.796 | 0.101", "1.00 | 4.10 | 1.387 | 0.000", "1.30 | 5.32 | 2.306 | 0.156", "1.58 | 6.47 | 3.378 | 0.617", "1.86 | 7.61 | (4.578) | 1.418", "2.14 | 8.76 | – | 2.625"]}, "host_crystal": {"primitive_cell_Å": ["-4.7596 0.0000 0.0000", "2.3798 -4.1219 0.0000", "-2.3798 1.3740 4.3321"], "supercell_matrix": [[-2, -3, -1], [0, 2, -1], [3, 0, -1]], "nearest_image_Å": 12.7, "means_over_directions_in_r²SCAN": {"optical_permittivity": 3.1, "static_permittivity": 10.1, "mean_longitudinal_optical_phonon_meV": 108}, "masses_of_one_band_and_valley_in_HSE06": {"electron": {"density_of_states": 0.38, "harmonic_mean": 0.38}, "hole": {"density_of_states": 2.1, "harmonic_mean": 0.9}}}, "notes_on_the_results": {"notes_with_values_in_HSE06_unless_they_name_another_method": ["Ga_Al–v_O(+1) is never the lowest charge (a negative U), by at least 0.03 eV: +2 and 0 are equal at 3.24 eV from the valence band's edge."]}, "run_times": ["HSE06 relaxation and search for lower electronic states in our DFT code, 3 runs (189 atoms): 18 to 27 s each on one H100.", "HSE06 in our DFT code: both charges' relaxations, the points of both curves, and the searches for lower electronic states (189 atoms): 162 s on one H100.", "HSE06 relaxation of the perfect supercell, and band edges in the primitive cell, in our DFT code (190 atoms): 22 s on one H200.", "HSE06 electron–phonon couplings with the band edges in our DFT code (189 atoms): 106 s on one H100.", "DD-r²SCAN in our DFT code: both charges' relaxations, the points of both curves, and the searches for lower electronic states (189 atoms): 181 s on one H100.", "DD-r²SCAN relaxation of the perfect supercell, and band edges in the primitive cell, in our DFT code (190 atoms): 14 s on one H200.", "HISS in our DFT code: both charges' relaxations, the points of both curves, and the searches for lower electronic states (189 atoms): 223 s on one H100.", "HISS relaxation of the perfect supercell, and band edges in the primitive cell, in our DFT code (190 atoms): 28 s on one H200.", "r²SCAN in our DFT code: both charges' relaxations, the points of both curves, and the searches for lower electronic states (189 atoms): 687 s on 32 vCPUs (Intel Xeon 6975P-C).", "r²SCAN relaxation of the perfect supercell, and band edges in the primitive cell, in our DFT code (190 atoms): 12 s on 32 vCPUs (AMD EPYC)."]}